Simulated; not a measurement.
{"formula": "Ba2ErSbO6", "space_group": "Fm-3m", "property": "phonon spectrum", "method": {"name": "harmonic phonons by finite displacements in r²SCAN", "program": "Our DFT code for the forces and phonopy 4.13 for the interpolation, with our own scripts for the force constants and sums", "known_error": "In our tests of r²SCAN on insulators without moments, the highest optical frequency at Γ, without any longitudinal shift, was typically 1.3% from the measured one (91 crystals) and the entropy at 298 K 1.2% (62), with nine in ten within about 6 and 4%, but one soft polar mode was 30% too low."}, "notes": ["The force constants are from frozen waves at 8 distinct wavevectors, on a superlattice that is at least 23 Å across.", "The LO–TO splitting is from Born charges and ε∞ found by perturbation theory in our DFT code with r²SCAN.", "The sums over the modes are given whether or not the crystal survives to each temperature, and leave out anharmonicity and thermal expansion.", "The sums also lack the part of the 4f electrons that are held in the core.", "An instability between the calculated wavevectors could be missed, as could a weak one to a uniform strain.", "The Debye temperature is that of a Debye spectrum with the same mean frequency, and can lie far from the usual one, which rests on the sound waves.", "The dispersion's lines are in the reciprocal axes of the conventional cell, and run from Γ up to the wave that doubles the primitive cell. At ζ = 0 the longitudinal modes have their shift for that direction.", "Our tests of these vibrations against measurement had no crystal with a partly filled 4f shell in the core.", "The values leave out spin–orbit coupling.", "The remaining notes are on the crystal's structure and ground state.", "Er is calculated as trivalent, with its 4f electrons held in the core, so their moment and levels are left out. Its PAW file is pslibrary's, regenerated with an added f projector that was set by agreement with VASP.", "The gap in r²SCAN is usually too narrow, but the 4f levels that are left out, above all Pr's and Tb's, can really lie inside a wide gap, and make the real one narrower still.", "The ground state's values with spin–orbit coupling are our DFT code's without it, plus the changes that VASP finds in r²SCAN, since our DFT code can't add it with our PAW files that hold 4f electrons in the core."], "values": {"has_imaginary_modes": false, "highest_frequency_cm-1": 764, "optical_frequencies_at_gamma_cm-1": [59, 59, 59, 105, 105, 105, 112, 112, 112, 192, 192, 192, 242, 242, 242, 322, 322, 322, 375, 375, 375, 576, 576, 614, 614, 614, 764], "frequencies_at_zone_boundary_cm-1": {"L": [82, 82, 89, 89, 92, 100, 137, 137, 138, 154, 154, 172, 187, 187, 201, 216, 282, 282, 337, 337, 353, 353, 410, 428, 552, 552, 629, 629, 733, 754], "X": [83, 85, 85, 86, 86, 101, 113, 113, 131, 137, 188, 188, 195, 217, 217, 265, 265, 273, 333, 333, 352, 352, 418, 440, 579, 608, 612, 612, 710, 747]}, "dispersion_cm-1": {"(ζ, 0, 0)": {"ζ = 0": [0, 0, 0, 59, 59, 59, 105, 105, 105, 112, 112, 131, 192, 192, 242, 242, 242, 243, 322, 322, 375, 375, 375, 426, 576, 576, 614, 614, 712, 764], "ζ = 1/2": [58, 58, 83, 95, 97, 97, 104, 114, 114, 141, 141, 152, 201, 201, 206, 254, 254, 259, 327, 327, 366, 366, 398, 431, 578, 583, 613, 613, 714, 758], "ζ = 1": [83, 85, 85, 86, 86, 101, 113, 113, 131, 137, 188, 188, 195, 217, 217, 265, 265, 273, 333, 333, 352, 352, 418, 440, 579, 608, 612, 612, 710, 747]}, "(ζ, ζ, 0)": {"ζ = 0": [0, 0, 0, 59, 59, 59, 105, 105, 105, 112, 112, 131, 192, 192, 242, 242, 242, 243, 322, 322, 375, 375, 375, 426, 576, 576, 614, 614, 712, 764], "ζ = 1/2": [74, 76, 88, 95, 96, 109, 119, 137, 141, 153, 154, 158, 177, 202, 207, 242, 264, 287, 329, 332, 356, 358, 412, 428, 552, 584, 612, 629, 728, 752], "ζ = 1": [83, 85, 85, 86, 86, 101, 113, 113, 131, 137, 188, 188, 195, 217, 217, 265, 265, 273, 333, 333, 352, 352, 418, 440, 579, 608, 612, 612, 710, 747]}, "(ζ, ζ, ζ)": {"ζ = 0": [0, 0, 0, 59, 59, 59, 105, 105, 105, 112, 112, 131, 192, 192, 242, 242, 242, 243, 322, 322, 375, 375, 375, 426, 576, 576, 614, 614, 712, 764], "ζ = 1/4": [56, 56, 90, 98, 100, 100, 101, 113, 113, 127, 127, 129, 191, 191, 232, 232, 263, 263, 325, 325, 368, 368, 391, 429, 563, 563, 623, 623, 721, 761], "ζ = 1/2": [82, 82, 89, 89, 92, 100, 137, 137, 138, 154, 154, 172, 187, 187, 201, 216, 282, 282, 337, 337, 353, 353, 410, 428, 552, 552, 629, 629, 733, 754]}}, "density_of_states": {"bin_width_cm-1": 40, "percent_of_modes": [0, 4, 19, 12, 10, 5, 7, 2, 11, 2, 6, 0, 0, 2, 5, 7, 0, 1, 5, 0]}, "mean_frequency_cm-1": 294, "mean_frequency_by_element_cm-1": {"Ba": 100, "Er": 153, "Sb": 251, "O": 390}, "debye_temperature_of_the_mean_frequency_K": 565, "widest_gap_cm-1": 112, "branch_groups": [{"branches": 18, "range_cm-1": [0, 289], "kinetic_energy_percent": {"O": 40, "Ba": 33, "Er": 16, "Sb": 10}}, {"branches": 6, "range_cm-1": [322, 440], "kinetic_energy_percent": {"O": 82, "Sb": 16}}, {"branches": 4, "range_cm-1": [552, 629], "kinetic_energy_percent": {"O": 97}}, {"branches": 2, "range_cm-1": [710, 764], "kinetic_energy_percent": {"O": 97}}], "zero_point_energy_meV_per_atom": 54.8, "vibrational_free_energy_meV_per_atom": {"50 K": 54, "100 K": 52, "200 K": 39, "298 K": 17, "600 K": -88, "1000 K": -283}, "vibrational_entropy_J_per_K_mol_atoms": {"50 K": 2.2, "100 K": 7.6, "200 K": 17.4, "298 K": 25.0, "600 K": 40.5, "1000 K": 52.8}, "isochoric_heat_capacity_J_per_K_mol_atoms": {"50 K": 4.9, "100 K": 10.9, "200 K": 17.3, "298 K": 20.4, "600 K": 23.5, "1000 K": 24.4}, "isochoric_specific_heat_at_298_K_J_per_g_K": 0.31, "mean_on_site_force_constant_N_per_m": {"Ba": 94, "Er": 277, "Sb": 586, "O": 180}, "rms_displacement_along_one_axis_at_298_K_Å": {"Ba": 0.081, "Er": 0.056, "Sb": 0.049, "O": 0.094}, "rms_displacement_along_one_axis_at_0_K_Å": {"Ba": 0.036, "Er": 0.028, "Sb": 0.027, "O": 0.061}}, "structure": {"cell": {"a": 8.393}, "sites": [["Ba", "8c", 0.25, 0.25, 0.25], ["Er", "4a", 0, 0, 0], ["Sb", "4b", 0.5, 0.5, 0.5], ["O", "24e", 0.2626, 0, 0]], "relaxed_in": "r²SCAN", "starting_structure": "a measured one from the Crystallography Open Database"}, "ground_state": {"method": "r²SCAN", "program": "our DFT code", "energy_above_hull_meV_per_atom": 0, "magnetic_order_without_4f_moments": "none"}, "notes_on_the_results": {"notes": ["The optical frequencies at Γ are without the shift of the longitudinal modes, which takes none above the highest.", "The zone's boundary is listed only where a wave doubles the cell. The softest mode there has 81% of its kinetic energy on Ba and 17% on Er, and moves the atoms mostly across the wavevector. Ba moves furthest."]}, "run_times": {"this_property": ["Our DFT code, r²SCAN single point, 13 runs: from 10 s (10 atoms, 4×4×4 k-mesh) to 45 s (20 atoms, 32 k-points) on 4 vCPUs (AMD EPYC), summing to 6.8 min.", "Our DFT code, r²SCAN single point, 25 runs (40 atoms, 16 k-points): 17 to 27 s each on 16 vCPUs (AMD EPYC), summing to 8.8 min.", "Our DFT code, r²SCAN DFPT permittivity and Born charges with their ground state (10 atoms, 4×4×4 k-mesh, 4×4×4 k-mesh for the field's response in a reduced basis, 8×8×8 k-mesh for the sum of the electric susceptibility): 92 s on 4 vCPUs (AMD EPYC).", "phonopy, phonon spectrum and thermal properties from given force constants (10 atoms): 3 s on 4 vCPUs (AMD EPYC).", "phonopy, phonon density of states from given force constants (10 atoms): 3 s on 4 vCPUs (AMD EPYC).", "phonopy, phonon dispersion from given force constants (10 atoms): 2 s on 4 vCPUs (AMD EPYC).", "Together these used 2.9 vCPU-hours."]}}